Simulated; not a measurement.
{"formula": "BaTe4O9", "space_group": "C2/c", "property": "point defect", "of": {"defect": "interstitial Te"}, "method": {"name": "r²SCAN supercell at one k-point, searched from several starting structures in PBEsol, relaxed in VASP, given its energies by single points in our DFT code, corrected for its size, and set against HSE06's band edges", "program": "VASP 6.6.1 for the supercells' structures, with our DFT code for their energies, our DFT code for the band edges and the permittivity, and pydefect 0.10.1 for the correction", "known_error": "This sort of defect wasn't checked systematically, but donors' levels deeper than 0.1 eV were 0.4 eV from measured ones on average, and anion vacancies' 0.6 eV; formation energies were 0.5 eV off for Schottky and Frenkel pairs, nearly all in halides, and a like calculation of neutral oxygen vacancies was 0.8 eV off. All those tests but the oxygen vacancies' had VASP's energies for the supercells, and not our DFT code's. The cells weren't relaxed again in our DFT code, which would usually change the energies only slightly. A capture's relaxation and emission peak are more sensitive to that."}, "notes": ["Charges from +4 to −4 were calculated, in a supercell of 112 atoms whose images lie 9.1 Å apart. There, at one mean-value k-point, away from Γ, VASP relaxed 27 defect structures with PBEsol, and then, with r²SCAN, the best at each charge that the defect held. A relaxation stops, often at its first step in the second functional, once it is predicted to gain under 4 meV more in the first or 8 meV in the second, and that gain is counted. One that runs out of steps may have up to 50 meV left. The size correction (after Kumagai and Oba) uses a static permittivity of 10 to 32 by axis.", "The remaining notes are on the crystal's structure and ground state.", "The gap in r²SCAN is typically 20 to 30% too narrow, by our tests."], "caution": "Some of these results are doubtful; see the notes after them.", "structure": {"cell": {"a": 19.693, "b": 4.55, "c": 23.294, "beta": 113.13}, "sites": [["Ba", "8f", 0.2089, 0.2174, 0.1596], ["Te", "8f", 0.0398, 0.323, 0.6528], ["Te", "8f", 0.0831, 0.348, 0.5086], ["Te", "8f", 0.1129, 0.1727, 0.2813], ["Te", "8f", 0.197, 0.0159, 0.4498], ["O", "8f", 0.0064, 0.4975, 0.0566], ["O", "8f", 0.0602, 0.2833, 0.1822], ["O", "8f", 0.0906, 0.2145, 0.746], ["O", "8f", 0.1128, 0.2611, 0.4349], ["O", "8f", 0.1261, 0.2633, 0.6412], ["O", "8f", 0.1361, 0.311, 0.0321], ["O", "8f", 0.1672, 0.0651, 0.8607], ["O", "8f", 0.203, 0.2355, 0.2763], ["O", "8f", 0.2383, 0.1782, 0.551]], "relaxed_in": "r²SCAN", "starting_structure": "a measured one from the Crystallography Open Database"}, "values": {"host_band_gap_eV": 4.3, "stable_charges": [4, 2, 1, 0, -2, -4], "further_charges_may_be_stable": true, "transition_levels": [{"charges": "+4/+2", "above_valence_band_eV": 1.1, "below_conduction_band_eV": 3.19}, {"charges": "+2/+1", "above_valence_band_eV": 1.63, "below_conduction_band_eV": 2.67}, {"charges": "+1/0", "above_valence_band_eV": 1.74, "below_conduction_band_eV": 2.56}, {"charges": "0/-2", "above_valence_band_eV": 2.72, "below_conduction_band_eV": 1.58}, {"charges": "-2/-4", "above_valence_band_eV": null, "below_conduction_band_eV": null}], "formation_energy_with_fermi_level_at_valence_band_top_eV": {"+4": -2.96, "+3": -1.74, "+2": -0.75, "+1": 0.88, "0": 2.62, "-1": 6.17, "-2": 8.07, "-3": 12.03, "-4": null}, "formation_energy_with_fermi_level_in_mid_gap_eV": 2.62, "growth_for_these_energies": {"favours_the_defect": "most", "chemical_potentials_from_elements_at_0_K_eV": {"Te": 0.0}, "in_equilibrium_with": ["elemental Te"]}, "opposite_growth": {"chemical_potentials_from_elements_at_0_K_eV": {"Te": -0.97}, "in_equilibrium_with": ["O₂ gas at 1000 K and 1 bar", "solid BaTe₂O₆ from the Materials Project"], "adds_to_formation_energy_eV": 0.97}, "unpaired_electrons": {"+4": 0, "+2": 0, "+1": 1, "0": 0, "-2": 0, "-4": 0}, "capture_of_a_carrier": {"charge_before": 1, "captures": "electron", "zero_phonon_line_eV": 2.56, "relaxation_energy_eV": 0.66, "mean_phonon_energy_meV": 58, "huang_rhys_factor": null, "classical_barrier_to_nonradiative_capture_eV": null, "emission_peak_if_radiative_eV": 1.9, "emission_width_at_300_K_eV": 0.51}}, "ground_state": {"method": "r²SCAN", "program": "our DFT code", "energy_above_hull_meV_per_atom": 0, "magnetic_order": "none"}, "notes_on_the_results": {"notes": ["Aligned by the mean electrostatic potential, HSE06's valence-band top lies 0.51 eV below r²SCAN's, and its conduction-band bottom 0.27 eV above r²SCAN's, whose gap is 3.52 eV with the supercell's settings. These values leave out spin–orbit coupling, which narrows the ground state's gap by 0.07 eV. Unless it is said below, a deep level stays put while those edges move, so its depth changes by that edge's shift.", "The formation energies and levels are from single points in our DFT code with r²SCAN, at the same k-point, on the structures that VASP relaxed: the perfect cell's and the defect's at charges of +4, +3, +2, +1, 0, −1, −2, −3 and −4. The elements' energies are our DFT code's too, as the chemical potentials are. The structures, the spins, the orbitals that decide which states count and the relaxation that follows a capture are VASP's. So are r²SCAN's own gap and band edges above, and the energy by which the perfect crystal traps a carrier, which therefore compares only roughly with the energies here.", "The level (+4/+2) takes more than one electron at once (negative U), and there the charge +3 lies 0.12 eV higher. The level (0/−2) takes more than one electron at once (negative U), and there the charge −1 lies 0.82 eV higher.", "At a charge of +4, it has 4 O at 1.87 to 2.13 Å, and one Te atom has moved 1.1 Å away from it. At a charge of +2, it has 3 O at 1.97 to 2.22 Å. At a charge of +1, with one unpaired electron and 54% of the atoms' spin on one Te, it has 2 O at 2.18 Å. At a charge of 0, it has 2 O at 2.21 to 2.30 Å, and one O atom has moved 0.8 Å off its site. At a charge of −2, it has 6 Te at 2.92 to 3.37 Å and 7 O at 2.99 to 3.52 Å, and 2 O atoms have moved 1.2 Å away from it.", "At a charge of +1 the defect can capture an electron from the conduction-band bottom, which frees 2.56 eV. The atoms then move, by 3.4 amu^½ Å in mass-weighted distance, and give 0.66 eV to phonons, so the emission peaks at 1.90 eV. Of that relaxation, 0.18 eV is the correction for the cell's size, mostly for the ions' polarisation beyond it. The motion and its forces are only those within the cell. By the forces that set off that motion, the phonons' mean energy is 58 meV. That makes the band 0.46 eV wide at half its height in the cold, and 0.51 eV at 300 K. The classical barrier to capture and the Huang–Rhys factor are too sensitive to the small forces that were left on the initial structure to be given. Any error in HSE06's gap passes into these energies. Stiff modes rule the phonons' mean energy, so a Huang–Rhys factor made from it would be a lower bound. The electron is taken from its band's edge, though by this method it first traps itself in this crystal, by 1.04 eV, which would lower the zero-phonon line by as much. In our tests in GaN, this method's emission peaks were 0.15 to 0.9 eV too low.", "At a charge of −4 at least one starting structure didn't settle, or rearranged the whole cell, and is left out. The search stops at a charge of +4, though the defect has more electrons to lose. So a level may be missing, and the formation energy too high where the Fermi level is low.", "O₂ is taken as no richer than at 1000 K and 1 bar, and all else is at 0 K. With the Fermi level less than 0.74 eV above the valence-band top, or near enough to the conduction-band bottom, its energy may be below zero, and if so it would form until it had pushed the Fermi level back.", "The size correction reaches 2.0 eV, so the energy at a charge of +4 is less sure. By this method, the last electron at a charge of −4 is bound hardly more deeply, if at all, than one that traps itself in the perfect crystal, which gains 1.04 eV with its self-interaction avoided. So it may belong or pass to the host, and that charge may not be stable. The charge +1 is stable by only 0.06 eV, which is within this method's error, so it may not be stable at all. Its structure at a charge of −4 isn't described here, and may differ by bonds that are broken or made. Each charge's spin was chosen at a k-point that splits degenerate levels, and in PBEsol unless another came close there, so a higher one may be the true one. Only its likeliest places were calculated, so a lower one may have been missed. Only the nearest neighbours are listed, so longer bonds may be left out. HSE06 often makes so wide a gap too narrow, by a few tenths of an eV or, in the widest, by over 2 eV, so levels may lie further from one edge or both than is given, and one just inside the true gap may be missed. The edges' error also passes into the formation energies of charged states, and of those with a shallow or localised carrier.", "At one or more charges, the potentials at the distant atoms, on which the correction for the supercell's size is aligned, disagree among themselves. So that correction is unusually uncertain there, and the values that it's likeliest to spoil aren't given."]}, "run_times": {"this_property": ["Our DFT code, HSE06 single point with band energies (56 atoms, 12 k-points, bands at 3 k-points): 13 min on 32 vCPUs (AMD EPYC).", "Our DFT code, r²SCAN single point with band energies (56 atoms, 40 k-points, bands at 4 k-points): 27 s on 16 vCPUs (AMD EPYC).", "Our DFT code, r²SCAN DFPT Γ-point phonons, permittivity and Born charges with their ground state (56 atoms, 12 k-points, further k-points of its own for the field's response): 5.2 min on 16 vCPUs (AMD EPYC).", "pydefect, finite-size charge corrections, 32 runs: 2 to 4 s each on 4 vCPUs, summing to 79 s.", "Our DFT code, r²SCAN single point, 10 runs (1 k-point): from 1.8 min (113 atoms, charged cell) to 5.0 min (113 atoms, spin-polarised, charged cell) on 4 vCPUs (Intel Xeon), summing to 30 min.", "Its runs, timed or not, include those on the perfect crystal, and any on an element, but not those behind its hull of competing phases."]}}